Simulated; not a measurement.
{"formula": "Na2SnTeO6", "space_group": "P-31c", "property": "Bader charges", "method": {"name": "r²SCAN, with Bader's analysis of the density", "program": "our DFT code", "known_error": "In our tests on over 100 crystals, our DFT code's and VASP's mean charges of an element differed by 0.01 e in the median, and by about 0.3 e at most, in perchlorates, where our DFT code's match a calculation with all the electrons."}, "notes": ["A Bader charge is not an oxidation state: in a salt it's usually smaller, and in an alloy it also counts how the atoms share the space.", "Our own script averages the atoms' charges, and gives any maximum of the density on a bond between two like atoms of a non-metal or metalloid to those atoms.", "The values leave out spin–orbit coupling.", "The remaining notes are on the crystal's structure and ground state.", "The gap in r²SCAN is typically 20 to 30% too narrow, by our tests."], "values": {"mean_charges_e": {"Na": 0.89, "Sn": 2.54, "Te": 3.38, "O": -1.28}, "mean_basin_volumes_Å3": {"Na": 8.8, "Sn": 9.9, "Te": 8.8, "O": 16.0}}, "structure": {"cell": {"a": 5.331, "c": 10.733}, "sites": [["Na", "4f", "1/3", "2/3", 0.5468], ["Sn", "2c", "1/3", "2/3", 0.25], ["Te", "2a", 0, 0, 0.25], ["O", "12i", 0.0396, 0.3171, 0.1459]], "relaxed_in": "r²SCAN", "starting_structure": "a calculated one from the Materials Cloud three-dimensional crystals database, as copied in the data set Massive Atomic Diversity"}, "ground_state": {"method": "r²SCAN", "program": "our DFT code", "energy_above_hull_meV_per_atom": 33, "magnetic_order": "none"}, "notes_on_the_results": {"notes": ["The remaining notes are on the crystal's structure and ground state.", "The crystal lies 33 meV per atom above another structure of this formula, one from our own calculations in space group R3."]}, "run_times": {"this_property": ["Our DFT code, r²SCAN single point with Bader charges (20 atoms, 196 k-points): 22 s on 4 vCPUs (AMD EPYC)."]}}